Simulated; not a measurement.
{"step": "WO2Cl2* → WOCl2* + O*", "covered_by": "I*, 7 in the cell, or 5.6 a nm²", "face": "tetragonal WSi₂(112)", "about": "Part of a network of reactions for the thermal atomic layer deposition of WSi2 on itself. The slab was cut from the crystal at rev-vdW-DF2's lattice (a = 3.226, c = 7.858 Å), and is 8.4 Å thick, with its lowest 57% of atoms held and Si outermost. In rev-vdW-DF2 it had the lowest surface energy of 19 endings of 9 low-index faces that aren't polar, each in its smallest cell, at chemical potentials midway between those of the film's equilibria with its two neighbouring solids. In rev-vdW-DF2's tests of this slab with Cl, CO and an adatom, a finer k-mesh than the energies' moved an energy of adsorption by up to 0.005 eV (0.3%), a wider cell (where the site was the same) by 0.04 eV (2.4%), and more held layers by 0.09 eV (5.5%), where the percentages are of those energies' mean size. Its outer atoms shift off their symmetric places, in patterns that lie within 0.02 eV a cell of one another. The film is taken to be this form of the crystal, though it may grow in another, or be amorphous.", "method": "Plane-wave PAW DFT in our DFT code. rev-vdW-DF2 made the structures and vibrations, from starts that learned potentials proposed, and r²SCAN+rVV10, optB88-vdW and RPBE are single points on those structures. optB88-vdW is close kin to rev-vdW-DF2, so their agreement shows little. RPBE has no dispersion, so it binds large fragments too weakly, to the slab and to each other. A star marks what is adsorbed. Energies are electronic, with no zero-point energy unless they say so. PET-MAD ran with D3 dispersion. The slab is W24Si60, with its lowest 48 atoms held, in a cell of 1.24 nm² by 25 Å, with a dipole correction. Its k-mesh is 2×2 shifted for structures and 3×3 for energies, which are extrapolated from a Gaussian smearing of 0.2 eV. Each energy had a search for lower electronic states. rev-vdW-DF2's also tested for a magnet, and the other methods have spin only where it found one. In a bond or a structure the slab's atoms are marked (s) and the layer's (l), and z is from the slab's highest atom under the layer alone. Atoms count as bonded within 1.22 times the sum of their covalent radii plus 0.1 Å, and hollows of different stacking aren't told apart. Wavenumbers are with the slab held still, so by the reduced mass the stretch of a bond to one of its atoms is too low, by up to about half where that atom is much the lighter. The layer is held still too, so the stretch of a heavy atom's bond to one of its light atoms can be several times too low. The layer's copies are spectators, and whatever the equation names is added to them. Every structure has that same count, which stay whole on the slab but are arranged anew, and its energy is taken against the layer alone, as its own search arranged it, which needn't be the lowest way. What is added can squeeze the spectators into the rest of a small cell, which can cost more than on a wide face at this coverage. Only a metal atom that is added, bare or in a complex, may bond to spectators, and not if one of its ligands is their like. Any other bond to one counts as another species, and so as another step. Whether such a layer would form, or last at a process's temperature, isn't tested here. Each reactant and product is at its lowest found, in a cell of its own with the whole layer. But WO2Cl2* was sought by landing the free molecule, so a lower form may lie behind a barrier. A path may pass through such a form, and the values still count from the given one.", "the_layer_alone_in_rev-vdW-DF2": {"copies_by_their_bonds": {"I to 1 Si": 6, "I to 2 Si and 1 W": 1}, "it_rebuilds_the_face": "It moves atoms of the slab by up to about 1.4 Å."}, "search": "The learned potential PET-MAD began 18 scans and 40 guesses with the bonds half made, tried tops in 64 further arrangements of the spectators, and refined the lowest. DFT tried 1 of its lowest paths, and a lower one may exist. Moves between sites, of the spectators too, are taken to be faster than the step.", "known_errors": ["Against 15 barriers of small molecules on Ru, Rh, Ir and NiAl, derived from measurements (three are those of functionals that match molecular beams, one of them RPBE), the mean absolute error was 0.41 eV (46% of the mean size) in rev-vdW-DF2, 0.50 (55%) in r²SCAN+rVV10, 0.35 (39%) in optB88-vdW and 0.16 (18%) in RPBE. On average rev-vdW-DF2 put the 7 from the gas 0.56 eV (77%) too low, the 5 splittings on the surface 0.29 eV (31%) too low and the 3 recombinations 0.28 eV (22%) too high. In rev-vdW-DF2, 29 differences between them of over 0.2 eV (0.87 on average) were 58% off, and 86% had the right sign. So rev-vdW-DF2 missed our pass mark (0.2 eV and 25%, with differences under 50% off and 85% right in sign). RPBE met it. Trends between faces are barely tested. No measured case had a halogen, a precursor or a large ligand, or was on Mo or a silicide.", "In all 26 whole reactions that were checked against tabulated enthalpies (of metal halides, carbonyls and RuO₄), all four methods put the way from the gaseous precursor to the film too far uphill, by a mean 1.6 to 1.9 eV a molecule (47% to 57% of the mean size). Their spread doesn't show this error, and how it's shared among the steps is unknown.", "That check is of clean faces. Among spectators only two values were checked, water's binding among O on Ru and CO's barrier to burning among O on Rh (with 0.44 of a layer, against the measured 0.5), and the mean absolute error was 0.18 eV (20% of the mean size) in rev-vdW-DF2, 0.33 (37%) in r²SCAN+rVV10, 0.18 (21%) in optB88-vdW and 0.27 (30%) in RPBE. These are too few for a pass.", "A lower arrangement may exist. A fragment that is no step's reactant has seldom had such a start.", "Of 161 random states and tops on covered faces, a search twice as long from another seed found one lower by over 0.1 eV for 29 (18%), by 1.12 eV at most, and only a higher one for 25. It found one for 1 of the 2 that had none.", "In 14 random cases with no spin in the narrower cells, VASP's r²SCAN+rVV10 gave the saddles' heights over their two ends within 0.008 eV of this program's on average (1.0% of their mean size), and 0.04 eV at worst."], "outcome": "The top is a saddle that was converged on DFT's forces, with a negative curvature along its mode. DFT relaxations from its two sides gave the structures before and after it. Those could stop at 0.05 eV/Å, so either may be a shelf and no true minimum.", "top_above_the_reactants_eV": {"covered": {"rev-vdW-DF2": 0.73, "r²SCAN+rVV10": 0.79, "optB88-vdW": 0.69, "RPBE": 0.71, "range": "0.10 eV, 14% of their mean size (0.10 eV without RPBE)"}, "clean": {"rev-vdW-DF2": 1.09, "r²SCAN+rVV10": 1.17, "optB88-vdW": 1.03, "RPBE": 1.17}}, "top_above_the_free_molecule_eV": {"covered": {"rev-vdW-DF2": -0.52, "r²SCAN+rVV10": -0.89, "optB88-vdW": -0.54, "RPBE": 2.16, "range": "3.05 eV, 297% of their mean size (0.37 eV without RPBE)", "signs": "differ, but only by RPBE's"}, "clean": {"rev-vdW-DF2": -1.85, "r²SCAN+rVV10": -2.16, "optB88-vdW": -1.95, "RPBE": -0.28}}, "rise_of_the_top_from_the_clean_face_eV": {"rev-vdW-DF2": 1.33, "r²SCAN+rVV10": 1.27, "optB88-vdW": 1.41, "RPBE": 2.44, "range": "1.17 eV, 73% of their mean size (0.14 eV without RPBE)", "signs": "agree"}, "entrance": {"about": "A rough estimate of what it costs to get through the layer. PET-MAD pressed the molecule through the layer onto the slab and lifted it off in several ways, and DFT relaxed only the highest point of the lowest one or two, with the height of its centre held and springs that keep its bonds from stretching far, which can raise it. A point whose layer then moved by over 0.8 Å is passed over, so the easiest way in may be lower. It lay 1.7 Å from the slab. That is no saddle, it includes any rearranging of the layer, and the factor has no entropy. In rev-vdW-DF2 it takes 1.1 eV/Å to hold it there, so it's on a steep slope, and the top lies elsewhere. The layer moved by up to 0.6 Å in that relaxation, so a point further in may lie higher.", "above_the_free_molecule_eV": {"rev-vdW-DF2": 0.56, "r²SCAN+rVV10": 0.39, "optB88-vdW": 0.67, "RPBE": 3.08, "range": "2.69 eV, 229% of their mean size (0.28 eV without RPBE)", "signs": "agree"}, "°C": [200, 300, 400], "log10_Boltzmann_factor": {"rev-vdW-DF2": [-6.0, -4.9, -4.2], "r²SCAN+rVV10": [-4.2, -3.4, -2.9], "optB88-vdW": [-7.2, -5.9, -5.0], "RPBE": [-32.8, -27.1, -23.1], "range": [28.6, 23.7, 20.2], "range_without_RPBE": [3.0, 2.5, 2.1]}}, "rates": {"about": "By transition-state theory, at kT/h over the highest in free energy of the top and the two sides, with no tunnelling, diffusion or count of equivalent paths. Where two fragments meet, a constant is per site, and is to be multiplied by both coverages. The adsorbate's atoms vibrate harmonically on a rigid slab, with imaginary modes and those under 50 cm⁻¹ raised to that, which understates the entropy of what is loosely bound. They leave out the layer's own vibrations and the entropy of its arrangements. The products apart have no energy here, so no rise to them is counted.", "°C": [200, 300, 400], "forward": {"rev-vdW-DF2_zero_point_change_to_the_top_eV": -0.03, "rev-vdW-DF2_prefactor_over_the_top_at_300_°C_per_s": "8.7e+12", "log10_rate_constant_per_s": {"rev-vdW-DF2": [5.4, 6.7, 7.7], "r²SCAN+rVV10": [4.7, 6.2, 7.2], "optB88-vdW": [5.9, 7.1, 8.0], "RPBE": [5.7, 7.0, 7.9], "range": [1.2, 0.9, 0.8], "range_without_RPBE": [1.2, 0.9, 0.8]}}, "from_the_gas": {"about": "Of an ideal gas that is trapped at every collision, and then either leaves or takes this step, on 15 sites a nm². It assumes a free way to where the path begins, which may be a ready hole in the layer, so the real chance may be orders of magnitude lower, as by the entrance's factor.", "collisions_per_site_and_s_at_10_Pa": [4800.0, 4300.0, 4000.0], "log10_chance_per_collision_if_the_way_in_is_free": {"rev-vdW-DF2": [-1.2, -1.9, -2.4], "r²SCAN+rVV10": [0.0, 0.0, -0.2], "optB88-vdW": [-1.0, -1.8, -2.3], "RPBE": [-29.7, -25.5, -22.5], "range": [29.7, 25.5, 22.3], "range_without_RPBE": [1.2, 1.9, 2.2]}}}, "in_rev-vdW-DF2": {"apart": {"WO2Cl2*": "W to 5 Si and 2 W; Cl to 1 Si; O to 1 Si and 1 W; O to 2 Si"}, "along_the_path": {"before": {"eV_against_the_top_on_the_structures_mesh": -0.72, "parting_W1–O5_Å": 2.11, "bonded": "W to 5 Si and 2 W; Cl to 1 Si; O to 1 Si and 1 W; O to 2 Si"}, "top": {"eV_against_the_top_on_the_structures_mesh": 0.0, "parting_W1–O5_Å": 2.85, "bonded": "W to 4 Si and 2 W; Cl to 1 Si; O to 1 Si and 1 W; O to 2 Si"}, "after": {"eV_against_the_top_on_the_structures_mesh": -0.66, "parting_W1–O5_Å": 3.21, "bonded": "W to 4 Si and 2 W; Cl to 1 Si; O to 1 Si and 1 W; O to 2 Si and 1 W"}}, "at_the_top": {"bonds_to_the_slab_Å": {"W1–Si(s)": [2.49, 2.51, 2.62, 2.67], "W1–W(s)": [2.85, 3.12], "Cl3–Si(s)": [2.21], "O4–Si(s)": [1.72], "O4–W(s)": [2.13], "O5–Si(s)": [1.71, 1.71]}, "own_bonds_Å": {"W1–Cl2": 2.37, "W1–Cl3": 2.56, "W1–O4": 2.1}, "bader_charge_e": -3.09, "bader_charges_e": {"W1": 1.01, "Cl2": -0.55, "Cl3": -0.63, "O4": -1.36, "O5": -1.56}, "work_function_eV": {"the_layer_alone": 5.13, "with_it": 5.07}, "wavenumbers_cm-1": "176i 76 101 113 123 148 160 172 286 313 347 414 495 588 632", "to_the_nearest_spectators_Å": ["O5–I(l) 3.30", "Cl3–I(l) 3.49", "Cl3–I(l) 3.56"], "structure_Å": "W1 0.00 0.00 0.25; Cl2 0.48 1.23 2.22; Cl3 0.23 -2.02 1.82; O4 -1.75 1.17 0.12; O5 -2.52 -1.28 0.59; Si(s) -0.31 -0.05 -2.23; W(s) 2.05 -0.84 -1.53; W(s) -1.07 2.31 -1.54; Si(s) -1.69 -1.76 -0.82; Si(s) 1.39 1.71 -0.91; Si(s) 0.57 -2.50 -0.31; Si(s) -3.19 0.28 0.35; I(l) -4.01 0.87 2.60; I(l) 3.50 -1.43 2.85; I(l) 1.07 -5.46 2.20"}}, "notes": ["In RPBE the reactant lies above the free molecule at this structure, so barriers and rates from that state mean little there."], "doubts": ["Some of these results are doubtful; see the notes after them."], "notes_on_the_results": {"doubts": ["WO2Cl2*, with the layer, moves an atom of the slab by about 1.63 Å, so it doesn't simply lie on the face as that was cut.", "In rev-vdW-DF2 2 of 7 starts of WO2Cl2* didn't stay as they were. The lowest of those became WO2Cl* + Cl*, 0.07 eV above the given state, which may be short-lived.", "On PET-MAD 13 of 112 starts of WO2Cl2* on the clean face broke up, so it may split as it lands. Its state is only the lowest that stayed whole.", "The top, with the layer, moves an atom of the slab by about 1.65 Å, so it doesn't simply lie on the face as that was cut."]}, "run_times": ["a search for a fragment's layers with the learned potential PET-MAD (102 atoms): 2,948 s on 16 vCPUs (AMD EPYC).", "anneals by molecular dynamics, and relaxations with a learned potential, and not DFT (91 atoms): 115 s on one shared H100.", "relaxations with a learned potential, and not DFT (91 atoms): 1 s on one shared H100.", "rev-vdW-DF2 relaxation of a slab in our DFT code, 5 runs (91 atoms): 81 to 162 s each on 16 vCPUs (AMD EPYC).", "rev-vdW-DF2 single point on a slab in our DFT code, with a search for lower electronic states, 3 runs (91 to 96 atoms): 32 to 322 s each on 16 vCPUs (AMD EPYC, Intel Xeon).", "a search for a fragment's poses with the learned potential PET-MAD (89 atoms): 1,208 s on 16 vCPUs (AMD EPYC).", "a search for a step's saddles with the learned potential PET-MAD, 2 runs (89 to 96 atoms): 738 to 1,733 s each on 16 vCPUs (AMD EPYC).", "a search for a fragment's poses among spectators with the learned potential PET-MAD (96 atoms): 1,495 s on 16 vCPUs (AMD EPYC).", "rev-vdW-DF2 search for a saddle and its ends in our DFT code, with the learned potential PET-MAD choosing the steps (96 atoms): 439 s on 16 vCPUs (AMD EPYC).", "r²SCAN+rVV10 single point on a slab in our DFT code, with a search for lower electronic states, 2 runs (91 to 96 atoms): 120 to 149 s each on 16 vCPUs (AMD EPYC).", "optB88-vdW single point on a slab in our DFT code, with a search for lower electronic states, 2 runs (91 to 96 atoms): 55 to 66 s each on 16 vCPUs (AMD EPYC, Intel Xeon).", "RPBE single point on a slab in our DFT code, with a search for lower electronic states, 2 runs (91 to 96 atoms): 53 to 57 s each on 16 vCPUs (AMD EPYC, Intel Xeon).", "rev-vdW-DF2 force constants of an adsorbate by finite differences in our DFT code (96 atoms): 455 s on 16 vCPUs (AMD EPYC)."]}